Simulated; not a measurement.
{"formula": "AgInSeS", "space_group": "Cc", "property": "electronic permittivity and Born charges", "method": {"name": "HSE06 perturbation theory, with the ions held, on the structure from r²SCAN+rVV10", "program": "dft", "known_error": "In our tests of HSE06 on 19 crystals without moments, the electronic permittivity was typically 2% from the measured one, and at worst 35% too low."}, "notes": ["The structure's stability wasn't tested in HSE06.", "The remaining notes are on the crystal's structure and ground state.", "r²SCAN+rVV10 puts Cu's and Ag's filled d levels too high, so such a compound's gap is typically 0.6 to 1.1 eV too narrow, and can close."], "caution": "Some of these results are doubtful; see the notes after them.", "values": {"electronic_permittivity": null, "refractive_index": null, "principal_refractive_indices": null, "birefringence": null, "reflectance_below_the_gap": null, "electronic_polarisability_Å3_per_formula_unit": null, "electronic_permittivity_tensor": null, "born_charges_e": null}, "structure": {"cell": {"a": 8.453, "b": 8.484, "c": 7.11, "beta": 126.04}, "sites": [["Ag", "4a", 0, 0.1525, 0], ["In", "4a", 0.0106, 0.3754, 0.5038], ["Se", "4a", 0.132, 0.1186, 0.7454], ["S", "4a", 0.1327, 0.3886, 0.2607]], "relaxed_in": "r²SCAN+rVV10", "starting_structure": "a calculated one from the Open Quantum Materials Database"}, "ground_state": {"method": "r²SCAN+rVV10", "program": "dft", "energy_above_hull_meV_per_atom": 5, "magnetic_order": "none"}, "notes_on_the_results": {"notes": ["The numbers that follow are only as calculated, and are too unsure to count as results. The response to a field didn't converge with the k-points of our usual mesh, and no finer one was run.", "Electronic permittivity ε∞, with the ions held: 6.25 along b, and from 6.09 to 6.35 in the plane of a and c, with a mean of 6.23. Well below the gap and above the vibrations, the mean gives a refractive index of 2.495, and the birefringence is 0.051.", "Born charges in e, as means over directions: Ag +1.17, In +2.87, Se −1.87 (principal values −2.55, −1.69 and −1.36), S −2.17 (principal values −2.97, −1.97 and −1.59).", "Where the gap without exact exchange is narrow or closed, as it is here, HSE06's electronic permittivity can be far off."]}, "run_times": {"this_property": ["HSE06 single point (8 atoms, 36 k-points): 69 s on 16 vCPUs (AMD EPYC).", "HSE06 DFPT permittivity and Born charges with their ground state (8 atoms, 36 k-points): 14 min on 16 vCPUs (Intel Xeon).", "Together these used 4.1 vCPU-hours."]}}